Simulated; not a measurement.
{"formula": "Hf2TiNiIr2Al3", "space_group": "Amm2", "property": "orbital make-up of the electronic states", "method": {"name": "r²SCAN, with Löwdin's projections of the states", "program": "our DFT code", "known_error": "In our tests on 61 crystals, our DFT code and VASP agreed within 0.05 eV on a centre and 1 point on a share nine times in ten, but another choice of orbitals often changes a share by 10 to 60% of itself, and typically moves a centre by 0.1 eV, or by 0.3 for an early metal's d and 0.7 for a metal's p."}, "notes": ["Our DFT code projects the states on free atoms' orbitals, made orthogonal by Löwdin's method, and our own script averages over energy, so counts and shares are approximate.", "A shell's centre is the mean energy of the middle 80% of its filled states, over all its element's atoms, and its marks are the means around their 10% and 90% points. Its count includes its share of the bonds, so a formally empty shell has one too.", "Energies are from the Fermi level, and states are counted down to −12 eV, or −17 for Hf 5d, Ti 3d and Al 3p. A shell may have gaps between its marks, so its centre is a mean and needn't be a level. Weight in a distant band can pull a mark far out, and the centre too.", "Densities of states are of both spins, and are converged to about 5%, except beside narrow peaks and in dips. Those at the Fermi level are averaged over about 0.1 eV, so beside a steep edge they take in its tail.", "The rest of the states lies in shells that aren't named, such as most elements' outer s, or in no orbital, as between the atoms. Most metals' empty p shells aren't projected on, so their neighbours' counts and shares take in part of that weight.", "These states are calculated without spin–orbit coupling, which would split Hf 5d and Ir 5d."], "values": {"filled_shells": {"Hf 5d": {"electrons_per_atom": 3.1, "centre_eV": -2.93, "lower_mark_eV": -5.8, "upper_mark_eV": -0.5}, "Ti 3d": {"electrons_per_atom": 2.8, "centre_eV": -2.19, "lower_mark_eV": -4.9, "upper_mark_eV": -0.3}, "Ni 3d": {"electrons_per_atom": 8.9, "centre_eV": -2.29, "lower_mark_eV": -3.4, "upper_mark_eV": -1.1}, "Ir 5d": {"electrons_per_atom": 7.9, "centre_eV": -3.38, "lower_mark_eV": -4.9, "upper_mark_eV": -1.8}, "Al 3p": {"electrons_per_atom": 2.4, "centre_eV": -3.26, "lower_mark_eV": -6.8, "upper_mark_eV": -0.5}}, "states_at_the_fermi_level_per_eV_per_atom": 0.2, "mean_states_per_eV_per_atom_in_ranges_from_the_fermi_level": {"−1.5 to 0 eV": 0.62, "−0.3 to 0 eV": 0.58, "0 to 0.3 eV": 0.12, "0 to 1.5 eV": 0.51}, "shares_at_the_fermi_level_percent": {"Al 3p": 26, "Hf 5d": 26, "Ti 3d": 17, "Ir 5d": 14, "Ni 3d": 11, "the rest": 7}, "states_at_the_fermi_level_per_eV_per_atom_of_its_element": {"Hf 5d": 0.23, "Ti 3d": 0.3, "Ni 3d": 0.19, "Ir 5d": 0.12, "Al 3p": 0.15}}, "structure": {"cell": {"a": 3.164, "b": 12.467, "c": 7.242}, "sites": [["Hf", "4d", 0, 0.1976, 0], ["Ti", "2a", 0, 0, 0.4101], ["Ni", "2a", 0, 0, 0.8054], ["Ir", "4e", 0.5, 0.1623, 0.3062], ["Al", "2b", 0.5, 0, 0.0653], ["Al", "4e", 0.5, 0.1251, 0.6711]], "relaxed_in": "r²SCAN", "starting_structure": "a calculated one from the Open Quantum Materials Database"}, "ground_state": {"method": "r²SCAN", "program": "our DFT code", "energy_above_hull_meV_per_atom": 21, "magnetic_order": "none"}, "notes_on_the_results": {"notes": ["Within 1.5 eV of the Fermi level the density of states, per eV and atom and averaged over about 0.1 eV, is highest (1.02) at +0.95 eV. It stays above half of that from +0.73 to +1.28 eV. Within 1.5 eV of the Fermi level it is lowest (0.12) at +0.15 eV."]}, "run_times": {"this_property": ["Our DFT code, r²SCAN single point with density of states (9 atoms, 396 k-points, 2,541-point k-mesh for the density of states): 54 s on 16 vCPUs (AMD EPYC)."]}}